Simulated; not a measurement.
{"formula": "CsSeCN", "space_group": "Pnma", "property": "point defect", "of": {"defect": "C vacancy"}, "method": {"name": "HSE06 supercell at one k-point, with the atoms held where r²SCAN+rVV10 left them after a search in PBEsol, and corrected for its size", "program": "VASP 6.6.1, with our DFT code for the band gap and the permittivities, and pydefect 0.10.1 for the correction", "known_error": "Seven anion vacancies' levels were 0.5 eV from measured ones on average."}, "notes": ["Charges from +4 to −2 were calculated, in a supercell of 48 atoms whose images lie 10.3 Å apart. There, at one mean-value k-point, away from Γ, VASP relaxed 16 defect structures with PBEsol, and then, with r²SCAN+rVV10, the best at each charge that the defect held. A relaxation stops, often at its first step in the second functional, once it is predicted to gain under 4 meV more in the first or 8 meV in the second, and that gain is counted. One that runs out of steps may have up to 50 meV left. The size correction (after Kumagai and Oba) uses a static permittivity of 4.5 to 5.8 by axis.", "Each charge's spin was chosen at a k-point that splits degenerate levels, and in PBEsol unless another came close there, so a higher one may be the true one. Only the nearest neighbours are listed, so longer bonds may be left out.", "The remaining notes are on the crystal's structure and ground state.", "The gap in r²SCAN+rVV10 is typically 20 to 30% too narrow, by our tests."], "caution": "Some of these results are doubtful; see the notes after them.", "structure": {"cell": {"a": 8.086, "b": 6.3, "c": 8.483}, "sites": [["Cs", "4c", 0.1803, 0.25, 0.1147], ["C", "4c", 0.1828, 0.25, 0.5564], ["N", "4c", 0.2968, 0.25, 0.4703], ["Se", "4c", 0.0156, 0.25, 0.6939]], "relaxed_in": "r²SCAN+rVV10", "starting_structure": "a calculated one from the Open Quantum Materials Database"}, "values": {"host_band_gap_eV": 4.93, "stable_charges": [1, 0, -1, -2], "transition_levels": [{"charges": "+1/0", "above_valence_band_eV": 0.78, "below_conduction_band_eV": 4.15}, {"charges": "0/-1", "above_valence_band_eV": 3.1, "below_conduction_band_eV": 1.83}, {"charges": "-1/-2", "above_valence_band_eV": 3.95, "below_conduction_band_eV": 0.98}]}, "ground_state": {"method": "r²SCAN+rVV10", "program": "our DFT code", "energy_above_hull_meV_per_atom": 125, "magnetic_order": "none"}, "notes_on_the_results": {"notes": ["VASP then ran HSE06 on five of the defect's structures and on the perfect cell, with the atoms held. Those are the states that were stable in r²SCAN or might become so, and the hybrid hasn't tested any other charge. The valence-band top is the perfect cell's highest level, moved by r²SCAN's step from its k-point to the true top, and the gap of 4.9 eV is HSE06's by our DFT code.", "As the Fermi level rises through the gap, the defect's charge goes from +1 to 0, then −1, then −2. (+1/0) lies 0.78 eV above the valence-band top and 4.15 eV below the conduction-band bottom. (0/−1) lies 3.10 eV above the valence-band top and 1.83 eV below the conduction-band bottom. (−1/−2) lies 3.95 eV above the valence-band top and 0.98 eV below the conduction-band bottom.", "Counting from the valence-band top, the study from r²SCAN+rVV10's energies, in the same gap, has (+1/0) at 0.64 eV; (0/−1) at 3.07 eV; (−1/−2) at 3.91 eV.", "At a charge of +1, with one unpaired electron and 72% of the atoms' spin on one N, one Se atom nearby moves 2.1 Å, into the empty site, and then has 1 N at 1.67 Å. At a charge of 0, with two unpaired electrons and 71% of the atoms' spin on one N, its nearest N (at first 1.18 Å away) moves about 0.35 Å inwards, and one N and one Se have formed a bond of 1.75 Å. At a charge of −1, with one unpaired electron and 69% of the atoms' spin on one N, its nearest N (at first 1.18 Å away) moves about 0.15 Å inwards, and 3 atoms have between them formed 2 N–Se bonds of 1.89 Å. At a charge of −2, its nearest N (at first 1.18 Å away) moves about 0.1 Å inwards, and 3 atoms have between them formed 2 N–Se bonds of 1.96 Å.", "At a charge of +1, HSE06 leaves a force of 0.9 eV/Å, net of any in the perfect cell, on an atom, so that state might gain up to some tenths of an eV by relaxing.", "In the study in r²SCAN, the last electron at a charge of −2 is bound hardly more deeply, if at all, than one that traps itself in the perfect crystal, which gains 1.35 eV with its self-interaction avoided. So it may belong or pass to the host, and that charge may not be stable. HSE06 often makes so wide a gap too narrow, by a few tenths of an eV or, in the widest, by over 2 eV, so levels may lie further from one edge or both than is given, and one just inside the true gap may be missed."]}, "run_times": {"this_property": ["Our DFT code, r²SCAN single point, 2 runs (16 atoms): 10 s (24 k-points) and 20 s (96 k-points) on 4 vCPUs (AMD EPYC).", "Our DFT code, r²SCAN single point with band energies (16 atoms, 24 k-points, bands at 58 k-points): 13 s on 16 vCPUs (AMD EPYC).", "Our DFT code, r²SCAN single point with band energies, 3 runs (16 atoms, 24 k-points): from 13 s (bands at 17 k-points) to 22 s (bands at 28 k-points) on 4 vCPUs (AMD EPYC), summing to 49 s.", "Our DFT code, HSE06 single point with band energies (16 atoms, 3×3×3 k-mesh, bands at 2 k-points): 1.8 min on 16 vCPUs (AMD EPYC).", "Our DFT code, r²SCAN single point with band energies (16 atoms, 54 k-points, bands at 4 k-points): 22 s on 4 vCPUs (AMD EPYC).", "Our DFT code, r²SCAN DFPT Γ-point phonons, permittivity and Born charges with their ground state (16 atoms, 24 k-points, further k-points of its own for the field's response): 46 s on 16 vCPUs (AMD EPYC).", "pydefect, finite-size charge corrections, 20 runs: 2 to 3 s each on 4 vCPUs, summing to 44 s.", "Its runs, timed or not, include those on the perfect crystal, and the semilocal search for the defect's structures."]}}